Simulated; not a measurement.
{"formula": "NiGaBO4", "space_group": "Cmcm", "property": "band gap and magnetic moments under pressure", "method": {"name": "r²SCAN+U (U = 2.4 eV on Ni), from cells of slightly less and more volume with the shape and atoms relaxed, at 0 K", "program": "dft", "known_error": "In our tests of r²SCAN on nine mostly stiff crystals without moments, the gap's dE/d ln V was on average 1.0 eV from the measured one and its dE/dP 7 meV per GPa, though a soft crystal's error per GPa can be many times that, and those tests say nothing of a magnet's slopes."}, "notes": ["The remaining notes are on the crystal's structure and ground state.", "In our tests on oxides of divalent Mn or Ni, the gap in r²SCAN with a U was mostly too narrow, by up to 1.8 eV.", "r²SCAN+U can choose the wrong magnetic order, or give one to a crystal that really has none."], "structure": {"cell": {"a": 5.4, "b": 8.215, "c": 5.637}, "sites": [["Ni", "4a", 0, 0, 0], ["Ga", "4c", 0, 0.3483, 0.25], ["B", "4c", 0, 0.6498, 0.25], ["O", "8f", 0, 0.2486, 0.5403], ["O", "8g", 0.219, 0.529, 0.25]], "relaxed_in": "r²SCAN+U (U = 2.4 eV on Ni)", "starting_structure": "a calculated one from the Alexandria database"}, "values": {"gap_slope_with_pressure_meV_per_GPa": 10.5, "gap_slope_with_log_volume_eV": -2.06, "least_direct_gap_slope_with_log_volume_eV": -1.84, "log_moment_slope_with_log_volume": 0.0, "hydrostatic_bulk_modulus_GPa": 196}, "ground_state": {"method": "r²SCAN+U", "program": "dft", "energy_above_hull_meV_per_atom": 93, "band_gap_eV": 3.39, "magnetic_order": "antiferromagnetic"}, "notes_on_the_results": {"notes": ["With 2% less and more volume (steps of 0.02 in ln V), and the shape and atoms relaxed, in the same magnetic order, the pressure changes by +4.11 and −3.74 GPa, which is a bulk modulus of 196 GPa. Each 1% of volume changes a by 0.47%, b by 0.34% and c by 0.20%.", "The r²SCAN+U gap changes by +38 meV when squeezed and by −44 meV when stretched, so dE/d ln V is −2.06 eV and dE/dP is 10.5 meV per GPa.", "The least direct gap changes by +34 meV when squeezed and by −40 meV when stretched, so its dE/d ln V is −1.84 eV and its dE/dP is 9.4 meV per GPa.", "The integral of the spin density's size, which is 0.29 μB per atom, changes by 0.00% when squeezed and by −0.01% when stretched, so d ln m/d ln V is 0.00."]}, "run_times": {"this_property": ["r²SCAN+U relaxation in a fixed cell, 7 runs (28 atoms, 168 k-points, spin-polarised): from 20 s (3 steps) to 47 s (1 step) on 16 vCPUs, summing to 4.2 min.", "r²SCAN+U single point with band energies, 3 runs (28 atoms, 168 k-points, bands at 43 k-points, spin-polarised): 18 to 24 s each on 16 vCPUs (AMD EPYC), summing to 64 s.", "Together these used 84 vCPU-minutes."]}}